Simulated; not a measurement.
{"formula": "HfS2", "space_group": "P-3m1", "property": "one free layer's structure and bands, and the energy to peel it off the crystal", "method": {"name": "r²SCAN+rVV10, with HSE06 for the gap that is marked so", "program": "dft", "known_error": "In our tests its exfoliation energies lay within the wide scatter of measurements for three crystals and 35% under the one measurement for a fourth, the gaps of 11 monolayers were on average a fifth narrower than tunnelling spectra give on a substrate (which itself narrows them), and the ionisation energies of three dichalcogenides were within 0.15 eV of the usual values on a substrate, so that with the narrow gaps their affinities came out 0.4 to 0.6 eV too large, while wide-gap BN's ionisation energy was 1.5 eV too small. Those tests were all without HSE06."}, "notes": ["The layer's other figures leave out spin–orbit coupling.", "The shortest contact between the crystal's layers is S–S.", "The layer was relaxed with about 14 Å of vacuum between its images, keeping its symmetry, and wasn't tested for distortions or unstable vibrations. Its cell is converged to about 0.3% by its stress, with any steps made between relaxations in fixed cells.", "The space group and the ground state are the bulk crystal's, as are the sizes of the errors in the later notes, though their warnings about the method hold for the layer too.", "The remaining notes are on the crystal's structure and ground state.", "The gap in r²SCAN+rVV10 is typically 20 to 30% too narrow, by our tests."], "caution": "Some of these results are doubtful; see the notes after them.", "values": {"exfoliation_energy_meV_per_Å2": 17.8, "exfoliation_energy_meV_per_atom": 68, "layer_band_gap_eV": 1.62, "layer_gap_is_direct": false, "layer_least_direct_gap_eV": 2.4, "layer_valence_top_at": "Γ", "layer_conduction_bottom_at": "M", "layer_band_gap_hse06_eV": 2.13, "layer_band_gap_with_spin_orbit_eV": 1.55, "layer_ionisation_energy_eV": 6.7, "layer_electron_affinity_eV": 5.08, "layer_magnetic_order": "none", "layer_thickness_between_outermost_nuclei_Å": 2.88, "layer_strain_when_freed_percent": 0.0, "layer_spacing_in_the_crystal_Å": 5.88, "shortest_contact_between_layers_Å": 3.66}, "structure": {"free_layer": {"layer_group_in_its_standard_setting": "p-3m1", "cell": {"a": 3.63, "b": 3.63, "gamma": 120.0}, "columns": ["element", "x", "y", "height_Å"], "atoms": [["Hf", 0.0, 0.0, 0.0], ["S", 0.3333, 0.6667, -1.438], ["S", 0.6667, 0.3333, 1.438]], "relaxed_in": "r²SCAN+rVV10"}, "bulk_crystal": {"cell": {"a": 3.63, "c": 5.879}, "sites": [["Hf", "1a", 0, 0, 0], ["S", "2d", "1/3", "2/3", 0.2446]], "relaxed_in": "r²SCAN+rVV10", "starting_structure": "a calculated one from the Materials Project"}}, "ground_state": {"method": "r²SCAN+rVV10", "program": "dft", "energy_above_hull_meV_per_atom": 0, "magnetic_order": "none"}, "notes_on_the_results": {"notes": ["Where the edges lie is less sure than the gap, since other valleys may come close.", "In HSE06, by the DFT code, at the same positions and without spin–orbit coupling, the layer's gap is 2.13 eV, indirect by 0.90 eV. The crystal's gap in HSE06 is 1.85 eV.", "In the DFT code's r²SCAN+rVV10, the layer's gap is 1.55 eV with spin–orbit coupling and 1.62 eV without.", "The remaining notes are on the crystal's structure and ground state.", "Only estimates put some other structures of this formula higher, so one may still be lower. They rest on stored DFT results in the DFT code's r²SCAN, shifted by a fit to the scale of the DFT code's r²SCAN+rVV10. Only the shift depends on structures that a learned potential relaxed."]}, "run_times": {"this_property": ["r²SCAN+rVV10 single point, 7 runs (3 atoms): from 3 s to 10 s (both of those: 245 k-points) on 4 vCPUs, summing to 45 s.", "r²SCAN+rVV10 relaxation in a fixed cell, 2 runs (3 atoms, 49 k-points, cell with vacuum): 8 s (2 steps) and 10 s (3 steps) on 4 vCPUs.", "r²SCAN+rVV10 single point with band energies, 4 runs (3 atoms, 49 k-points, cell with vacuum): from 4 s to 12 s (both of those: bands at 8 k-points) on 4 vCPUs, summing to 32 s.", "HSE06 single point with band energies, 2 runs (3 atoms): 28 s (288 k-points, bands at 5 k-points) and 40 s (98 k-points, bands at 4 k-points, cell with vacuum) on 16 vCPUs (AMD EPYC).", "r²SCAN+rVV10+SOC single point with band energies (3 atoms, 36 k-points, bands at 10 k-points, cell with vacuum): 26 s on 4 vCPUs (AMD EPYC).", "Together these used 26 vCPU-minutes."]}}